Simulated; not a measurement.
{"formula": "Tl5PS4Cl2", "space_group": "Amm2", "property": "spin–orbit splittings at the band edges", "method": {"name": "r²SCAN with spin–orbit coupling", "program": "dft", "known_error": "In our tests on 11 semiconductors with no atom heavier than tellurium, r²SCAN's split-off energies were typically 5% under the measured ones (in Carrier and Wei, arXiv:cond-mat/0403409), while its gaps are usually too narrow, and its spin splittings have had only one test against measurement (Sakano et al., arXiv:1205.3005)."}, "notes": ["The bands, and so the gap, were made self-consistent with spin–orbit coupling, with no atom moved.", "Coordinates of k are in the reciprocal axes of the conventional cell.", "The remaining notes are on the crystal's structure and ground state.", "Without spin–orbit coupling, the gap in r²SCAN+rVV10 of a halide of Tl or Pb is typically about 10% too narrow.", "With spin–orbit coupling a gap in r²SCAN+rVV10 is usually too narrow, so it needn't be nearer the real one than the gap without."], "caution": "The crystal's structure or ground state is in some doubt; see the notes after the results.", "values": {"r²SCAN_gap_without_the_coupling_eV": 1.63, "r²SCAN_gap_with_the_coupling_eV": 1.51, "valence_top_at": "zone-boundary point k = (0, 1, 0)", "conduction_bottom_at": "zone-boundary point k = (0.5, 1, 0)", "valence_spin_splitting_meV": 0, "valence_spin_splitting_coefficient_α_eV_Å": "under 0.05", "conduction_spin_splitting_meV": 0, "conduction_spin_splitting_coefficient_α_eV_Å": 0.11}, "structure": {"cell": {"a": 9.328, "b": 9.529, "c": 7.676}, "sites": [["Tl", "2a", 0, 0, 0], ["Tl", "8f", 0.2597, 0.1831, 0.4262], ["P", "2b", 0.5, 0, -0.0203], ["S", "4c", 0.3183, 0, 0.8293], ["S", "4e", 0.5, 0.1771, 0.1324], ["Cl", "4d", 0, 0.2947, 0.1943]], "relaxed_in": "r²SCAN+rVV10", "starting_structure": "a calculated one from the Alexandria database"}, "ground_state": {"method": "r²SCAN+rVV10", "program": "dft", "energy_above_hull_meV_per_atom": 44, "magnetic_order": "none"}, "notes_on_the_results": {"notes": ["Without the coupling, neither edge is a threefold level that lies clear of the other bands, so no split-off energy is given.", "Spins at the valence edge: the band's two branches lie within 1 meV of each other. Near the zone-boundary point k = (0, 1, 0) they have no splitting that is linear in k, or one with a coefficient under 0.05 eV Å.", "Spins at the conduction edge: the band's two branches lie within 1 meV of each other. Near the zone-boundary point k = (0.5, 1, 0) they part by 2αk, with a linear coefficient α of 0.11 eV Å along [1 0 0], 0.08 along [0 1 0], and next to nothing at right angles to both. The spins circle round the point at right angles to k, in Rashba's pattern. Their component along any one axis makes up at most 65% of their squared length, with each direction of k weighted by its splitting squared. Rashba's pattern makes up 98% of the spins' squared length, with the same weights.", "The remaining notes are on the crystal's structure and ground state.", "The crystal's relaxation moved far from the starting structure."]}, "run_times": {"this_property": ["r²SCAN single point, 2 runs (12 atoms): 6 s (32 k-points) and 20 s (108 k-points) on 4 vCPUs (Intel Xeon).", "r²SCAN single point with band energies (12 atoms, 32 k-points, bands at 55 k-points): 16 s on 16 vCPUs (Intel Xeon).", "r²SCAN single point with band energies (12 atoms, 32 k-points, bands at 15 k-points): 10 s on 4 vCPUs (Intel Xeon).", "r²SCAN+SOC single point with band energies (12 atoms, 32 k-points, with a search for the band edges over many further k-points): 53 s on 16 vCPUs (Intel Xeon).", "Together these used 21 vCPU-minutes."]}}